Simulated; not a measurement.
{"formula": "Sr2Mn3As2O2", "space_group": "I4/mmm", "property": "plasma frequency and Fermi velocity", "method": {"name": "r²SCAN", "program": "The DFT code and BoltzTraP2 26.3.1", "known_error": "In our tests on 28 metals, its plasma frequencies missed the measured ones by 13% in the median and were mostly too high, most of all in the magnets Fe and FeSn, at 1.7 and 2.6 times the measured."}, "notes": ["BoltzTraP2 interpolated the bands from 2048 irreducible k-points. The sums over the Fermi surface are at 300 K, without spin–orbit coupling, averaged over magnetic domains. The plasma frequency is Drude's, unscreened. All electrons are taken to have one mean free path λ, which isn't calculated. Correlations that make electrons heavier are left out.", "These are the figures of the magnetic order that is given, and can change much with that order.", "The remaining notes are on the crystal's structure and ground state.", "r²SCAN can give a metal moments that are too large, or that the real one lacks, and can choose the wrong order.", "r²SCAN's large moments on Mn made several metals' volumes over 5% too large in our tests."], "caution": "The crystal's structure or ground state is in some doubt; see the notes after the results.", "values": {"plasma_frequency_eV": 1.51, "rms_fermi_velocity_1e5_m_per_s": 2.31, "resistivity_times_mean_free_path_1e-16_ohm_m2": 66.7, "lowest_plasma_frequency_eV": 0.21, "highest_plasma_frequency_eV": 1.84, "resistivity_times_mean_free_path_along_best_axis_1e-16_ohm_m2": 45.2, "resistivity_times_mean_free_path_along_worst_axis_1e-16_ohm_m2": null}, "structure": {"cell": {"a": 4.113, "c": 18.816}, "sites": [["Sr", "4e", 0, 0, 0.4129], ["Mn", "2a", 0, 0, 0], ["Mn", "4d", 0, 0.5, 0.25], ["As", "4e", 0, 0, 0.1699], ["O", "4c", 0, 0.5, 0]], "relaxed_in": "r²SCAN", "starting_structure": "a calculated one from the Materials Project"}, "ground_state": {"method": "r²SCAN", "program": "dft", "energy_above_hull_meV_per_atom": 0, "magnetic_order": "antiferromagnetic"}, "notes_on_the_results": {"notes": ["The plasma frequency is 1.84 eV in the ab plane and 0.21 along c, with a root mean square of 1.51.", "The resistivity times λ is 45.2 × 10⁻¹⁶ Ω m² in the ab plane and 1500 along c, with a harmonic mean of 66.7. A product of over 999 isn't given as a value, since it is only rough, and the k-mesh's noise can make it far too low.", "The remaining notes are on the crystal's structure and ground state.", "In its magnetic order, a distortion strains the crystal by up to 0.2%, which is averaged out in the structure that is given."]}, "run_times": {"this_property": ["r²SCAN single point with band energies, 13 runs (18 atoms, 288 k-points, spin-polarised): from 41 s (bands at 330 k-points) to 2.4 min (bands at 512 k-points) on 16 vCPUs, summing to 16 min.", "BoltzTraP2, band interpolation and Boltzmann transport, 5 runs (18 atoms, 10 bands): from 3 s (60 irreducible k-points) to 35 s (2,048 irreducible k-points) on 4 vCPUs (AMD EPYC), summing to 53 s.", "Together these used 4.4 vCPU-hours."]}}